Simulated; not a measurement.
{"formula": "BN", "space_group": "P6_3/mmc", "property": "point defect", "of": {"defect": "Ge on B's site"}, "method": {"name": "r²SCAN+rVV10 supercell at one k-point, searched from several starting structures in PBEsol, corrected for its size, and set against HSE06's band edges", "program": "VASP 6.6.1, with our DFT code for the band edges and the permittivity, and pydefect 0.10.1 for the correction", "known_error": "Twenty donors' levels were 0.15 eV from measured ones on average, but the seven deeper than 0.1 eV were 0.4 off and the worst 1.4; formation energies were 0.5 eV off for Schottky and Frenkel pairs, nearly all in halides, and a like calculation of neutral oxygen vacancies was 0.8 eV off."}, "notes": ["Charges from +1 to −1 were calculated, in a supercell of 80 atoms whose images lie 9.6 Å apart. There, at one mean-value k-point, away from Γ, VASP relaxed eight defect structures with PBEsol, and then, with r²SCAN+rVV10, the best at each charge that the defect held. A relaxation stops, often at its first step in the second functional, once it is predicted to gain under 4 meV more in the first or 8 meV in the second, and that gain is counted. One that runs out of steps may have up to 50 meV left. The size correction (after Kumagai and Oba) uses a static permittivity of 2.6 to 6.0 by axis.", "Only the nearest neighbours are listed, so longer bonds may be left out.", "The remaining notes are on the crystal's structure and ground state.", "The gap in r²SCAN+rVV10 is typically 20 to 30% too narrow, by our tests."], "caution": "Some of these results are doubtful; see the notes after them.", "values": {"stable_charges": null, "transition_levels": null, "formation_energy_with_fermi_level_at_valence_band_top_eV": null, "formation_energy_with_fermi_level_in_mid_gap_eV": null}, "structure": {"cell": {"a": 2.499, "c": 7.006}, "sites": [["B", "2c", "1/3", "2/3", 0.25], ["N", "2b", 0, 0, 0.25]], "relaxed_in": "r²SCAN+rVV10", "starting_structure": "a calculated one from the Materials Project"}, "ground_state": {"method": "r²SCAN+rVV10", "program": "our DFT code", "energy_above_hull_meV_per_atom": 14, "magnetic_order": "none"}, "notes_on_the_results": {"notes": ["The band edges are HSE06's, by our DFT code, 4.8 eV apart. Aligned by the mean electrostatic potential, HSE06's valence-band top lies 0.51 eV below r²SCAN+rVV10's, and its conduction-band bottom 0.26 eV above r²SCAN+rVV10's, whose gap is 3.99 eV with the supercell's settings. Unless it is said below, a deep level stays put while those edges move, so its depth changes by that edge's shift.", "The defect's levels aren't settled, since at a charge of +1 and 0 the whole cell rearranged. Started from the same rearrangement, the perfect supercell falls by 0.50 eV in PBEsol, so at the search's rough settings the crystal itself isn't stable.", "The study goes on without counting those runs of the defect, so none of the numbers below is settled. As the Fermi level rises through the gap, the defect's charge goes from +1 to 0, then −1. (+1/0) lies 0.94 eV above the valence-band top and 3.83 eV below the conduction-band bottom. (0/−1) lies 2.68 eV above the valence-band top and 2.08 eV below the conduction-band bottom.", "At a charge of +1, it has 3 N at 1.69 Å, where B had 3 N at 1.44 Å. At a charge of 0, with one unpaired electron and 52% of the atoms' spin on one Ge, it has 3 N at 1.81 Å, where B had 3 N at 1.44 Å, and lies 1.0 Å off the site. At a charge of −1, it has 3 N at 1.89 to 1.91 Å, where B had 3 N at 1.44 Å, and lies 1.0 Å off the site.", "Formation energy, not settled: 3.75 eV with the Fermi level in mid-gap (2.82 eV at the valence-band top and 1.67 eV at the conduction-band bottom), under the conditions of growth that favour the defect most, with chemical potentials, counted from the elements at 0 K, of 0.00 eV for Ge and −1.76 eV for B, in equilibrium with elemental Ge and N₂ gas at 1000 K and 1 bar.", "At a charge of −1 the defect can capture a hole from the valence-band top, which frees 2.68 eV. Its luminescence isn't settled, since its levels aren't, so these numbers are only for information. The atoms then move, by 3.8 amu^½ Å in mass-weighted distance, and give 0.76 eV to phonons, so the emission peaks at 1.93 eV. Of that relaxation, 0.14 eV is the correction for the cell's size, mostly for the ions' polarisation beyond it. The motion and its forces are only those within the cell. By the forces that set off that motion, the phonons' mean energy is 81 meV, and so the Huang–Rhys factor is 9.3. That makes the band 0.58 eV wide at half its height in the cold, and 0.61 eV at 300 K. The two states' parabolas cross 1.2 eV up, which is the classical barrier to capture without light. Any error in HSE06's gap passes into these energies.", "At a charge of +1 and 0 at least one starting structure didn't settle, or rearranged the whole cell, and is left out.", "These further numbers aren't settled. States at a charge of +1 and 0 aren't counted, since the whole cell rearranged. If they are counted, then by r²SCAN+rVV10's own states, at +1, 0 and −1, (+1/0) lies 2.14 eV above the valence-band top, and (0/−1) lies 1.40 eV below the conduction-band bottom. A rearranged cell's energy may include the 0.50 eV that the perfect supercell gains too. The formation energy in mid-gap is then 3.07 eV, under the conditions of growth that favour the defect most.", "The remaining notes are on the crystal's structure and ground state.", "The crystal lies 14 meV per atom above another structure of this formula, a measured one (COD 9008997) in space group P6_3/mmc too but with its atoms arranged differently."]}, "run_times": {"this_property": ["Our DFT code, r²SCAN single point, 2 runs (4 atoms): 4 s (324 k-points) and 4 s (1,350 k-points) on 4 vCPUs (AMD EPYC).", "Our DFT code, r²SCAN single point with band energies, 4 runs (4 atoms): from 4 s (324 k-points, bands at 154 k-points) to 4 s (576 k-points, bands at 4 k-points) on 4 vCPUs (AMD EPYC), summing to 16 s.", "Our DFT code, HSE06 single point with band energies (4 atoms, 192 k-points, bands at 3 k-points): 6 s on 16 vCPUs (AMD EPYC).", "Our DFT code, r²SCAN DFPT Γ-point phonons, permittivity and Born charges with their ground state (4 atoms, 324 k-points, 324-point k-mesh for the density and further k-points of its own for the field's response): 9 s on 4 vCPUs (AMD EPYC).", "pydefect, finite-size charge corrections, 9 runs: 2 s each on 4 vCPUs (AMD EPYC), summing to 18 s.", "Its runs, timed or not, include those on the perfect crystal, and any on an element, but not those behind its hull of competing phases."]}}